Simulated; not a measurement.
{"formula": "Mo3CrGa2C2", "space_group": "P3m1", "property": "relaxed structure and formation energy", "method": {"name": "r²SCAN", "program": "dft", "known_error": "On magnetic metals in our tests, it missed measured formation enthalpies by 0.08 eV per atom and volumes by 2% on average. Its competing phases and elements may have used any of our builds. Put on one zero, their energies agreed within 0.13 meV per atom in nine of ten, but about one magnetic run in fifty ended in another state."}, "notes": ["A learned potential took the relaxation's first steps, and DFT finished it. No distortion of lower symmetry was looked for, except any that an order of spins or orbitals brings, so the crystal may be unstable against one.", "The hull is built from a list of measured and predicted phases of these elements, in the same method. Most of those were relaxed by a learned potential and then loosely by DFT, which in a few left the potential's cell as it was.", "In our tests the cohesive energies of 22 transition metals missed by 0.4 eV per atom on average, and a compound carries its elements' errors in proportion.", "The states at the Fermi level are averaged over about 0.1 eV.", "A label such as Mo1 counts that element's sites, in the structure's order.", "The formation energy is relative to bcc Mo, antiferromagnetic bcc Cr, α-Ga and graphite.", "Our list of phases has no other structure of this formula, so none was compared.", "r²SCAN puts the magnetic metals Cr, Fe and Co too low in energy beside many of their compounds, so one that has been made can seem unstable, most of all where that element is among its competing phases. In our tests, the formation energies of CoSb, Co₂P, Zr₂Co, HfCo₂, FeGe, FeSi and Cr₃Si lay about 0.1 to 0.2 eV per atom above measured ones, but those of Pt's alloys with Cr or Fe (CrPt₃, FePt, FePt₃ and Fe₃Pt) lay about as far below.", "r²SCAN can give a metal moments that are too large, or that the real one lacks, and can choose the wrong order."], "caution": "Some of these results are doubtful; see the notes after them.", "values": {"formation_energy_eV_per_atom": -0.134, "energy_above_hull_meV_per_atom": 23, "cohesive_energy_eV_per_atom": 5.3, "band_gap_eV": 0.0, "states_at_fermi_level_per_eV_per_atom": 0.4, "unenhanced_sommerfeld_coefficient_mJ_per_K2_per_mol_of_atoms": 0.94, "density_g_per_cm3": 8.08, "volume_Å3_per_atom": 12.93, "magnetic_order": "ferromagnetic", "kind_of_order_is_decided_in_this_method": false, "net_moment_μB_per_formula_unit": 2.39, "dimensions_of_bonding": 3, "is_polar": true, "nearest_neighbours_Å": {"Cr–C": 2.01, "Mo–C": 2.11, "Cr–Ga": 2.73, "Mo–Ga": 2.73}, "neighbours": {"Mo1": "3 C at 2.13 Å, 3 Ga at 2.73 Å, 3 Cr at 2.82 Å and 6 Mo at 3.03 Å", "Mo2 and Mo3": "3 C at 2.11 to 2.12 Å, 3 Ga at 2.73 to 2.76 Å and 9 Mo at 2.95 to 3.03 Å", "Cr": "3 C at 2.01 Å, 3 Ga at 2.73 Å, 3 Mo at 2.82 Å and 6 Cr at 3.03 Å", "Ga1": "3 Cr at 2.73 Å, 3 Mo at 2.76 Å and 6 Ga at 3.03 Å [anticuboctahedron]", "Ga2": "6 Mo at 2.73 Å and 6 Ga at 3.03 Å [anticuboctahedron]", "C1": "6 Mo (3 at 2.11 and 3 at 2.12 Å) [CMo₆ octahedron]", "C2": "3 Cr at 2.01 Å and 3 Mo at 2.13 Å [CCr₃Mo₃ octahedron, angles 86 to 98°]"}, "lowest_mixture_of_other_formulas": [{"formula": "MoC", "space_group": "P-6m2", "share_of_atoms": 0.5, "formation_energy_eV_per_atom": -0.159, "structure_is_from": "the Materials Project"}, {"formula": "CrGa", "space_group": "P4/mmm", "share_of_atoms": 0.25, "formation_energy_eV_per_atom": -0.126, "structure_is_by_analogy": true}, {"formula": "MoGa2", "space_group": "Cmcm", "share_of_atoms": 0.15, "formation_energy_eV_per_atom": -0.184, "structure_is_from": "Alexandria"}, {"formula": "Mo3Ga", "space_group": "Pm-3n", "share_of_atoms": 0.1, "formation_energy_eV_per_atom": -0.187, "structure_is_from": "the Materials Project"}], "energy_above_that_mixture_meV_per_atom": 23}, "structure": {"cell": {"a": 3.029, "c": 13.014}, "sites": [["Mo", "1a", 0, 0, 0], ["Mo", "1a", 0, 0, 0.3229], ["Mo", "1b", "1/3", "2/3", 0.505], ["Cr", "1b", "1/3", "2/3", 0.83], ["Ga", "1a", 0, 0, 0.6688], ["Ga", "1b", "1/3", "2/3", 0.1615], ["C", "1c", "2/3", "1/3", 0.4145], ["C", "1c", "2/3", "1/3", 0.906]], "relaxed_in": "r²SCAN", "before_relaxation": {"source": "a calculated one from the Open Quantum Materials Database", "space_group": "P3m1", "cell": {"a": 3.022, "c": 13.02}, "sites": [["Mo", "1a", 0, 0, 0], ["Mo", "1a", 0, 0, 0.3286], ["Mo", "1b", "1/3", "2/3", 0.5125], ["Cr", "1b", "1/3", "2/3", 0.834], ["Ga", "1a", 0, 0, 0.6789], ["Ga", "1b", "1/3", "2/3", 0.1644], ["C", "1c", "2/3", "1/3", 0.4205], ["C", "1c", "2/3", "1/3", 0.9063]]}}, "notes_on_the_results": {"notes": ["Through its 3 C, Mo1 shares edges with 3 Cr, and corners with 6 Mo (Mo–C–Mo 90°) and 3 Cr. Through their 3 C, Mo2 and Mo3 each share edges with 3 Mo, and corners with 9 Mo (Mo–C–Mo 91 to 180°). Through its 3 C, Cr shares edges with 3 Mo, and corners with 3 Mo and 6 Cr (Cr–C–Cr 98°). That count leaves out Ga.", "The magnetic order is undecided, since the lowest states are too close to rank with confidence."]}, "run_times": {"relaxation_and_ground_state": ["The learned potential PET-OMat, first guess at the structure, which DFT may not use (8 atoms): 11 s on 4 vCPUs (AMD EPYC).", "r²SCAN single point, 5 runs (8 atoms): from 9 s (432 k-points, light settings) to 22 s (576 k-points, spin-polarised, light settings) on 4 vCPUs, summing to 79 s.", "r²SCAN single point, 8 runs (spin-polarised): from 9 s (16 atoms, 225 k-points, light settings) to 46 s (32 atoms, 108 k-points, light settings) on 16 vCPUs (AMD EPYC), summing to 3.1 min.", "r²SCAN relaxation, 2 runs (8 atoms, spin-polarised): 11 s (432 k-points, 6 steps) and 15 s (972 k-points, 4 steps) on 16 vCPUs (AMD EPYC).", "r²SCAN single point with band energies (8 atoms, 1,024 k-points, bands at 259 k-points, spin-polarised): 18 s on 16 vCPUs (AMD EPYC).", "Together these used 67 vCPU-minutes."]}}